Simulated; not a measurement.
{"formula": "FeNi3Pd6", "space_group": "P2_1/m", "property": "Bader charges", "method": {"name": "r²SCAN, with Bader's analysis of the density", "program": "our DFT code", "known_error": "In our tests on over 100 crystals, our DFT code's and VASP's mean charges of an element differed by 0.01 e in the median, and by about 0.3 e at most, in perchlorates, where our DFT code's match a calculation with all the electrons."}, "notes": ["Sites are numbered by element in the order of the structure's list, and are given only where an element's atoms differ by 0.05 e or more.", "A Bader charge is not an oxidation state: in a salt it's usually smaller, and in an alloy it also counts how the atoms share the space.", "Our own script averages the atoms' charges, and gives any maximum of the density on a bond between two like atoms of a non-metal or metalloid to those atoms.", "Electrons between the atoms, as in an electride, count as an atom's unless the density has a maximum there.", "The remaining notes are on the crystal's structure and ground state.", "r²SCAN puts the magnetic metals Cr, Fe and Co too low in energy beside many of their compounds, so one that has been made can seem unstable, most of all where that element is among its competing phases.", "r²SCAN can give a metal moments that are too large, or that the real one lacks, and can choose the wrong order."], "structure": {"cell": {"a": 8.272, "b": 3.853, "c": 8.527, "beta": 92.26}, "sites": [["Fe", "2e", 0.0569, 0.25, 0.3923], ["Ni", "2e", 0.2535, 0.25, 0.9992], ["Ni", "2e", 0.4484, 0.25, 0.6027], ["Ni", "2e", 0.652, 0.25, 0.1953], ["Pd", "2e", 0.1527, 0.25, 0.6961], ["Pd", "2e", 0.3633, 0.25, 0.3065], ["Pd", "2e", 0.5425, 0.25, 0.9011], ["Pd", "2e", 0.7445, 0.25, 0.4913], ["Pd", "2e", 0.8466, 0.25, 0.7956], ["Pd", "2e", 0.9447, 0.25, 0.0999]], "relaxed_in": "r²SCAN", "starting_structure": "a calculated one from the Alexandria database"}, "values": {"mean_charges_e": {"Fe": 0.77, "Ni": 0.29, "Pd": -0.28}, "charges_of_unlike_sites_e": {"Pd1": -0.34, "Pd2": -0.26, "Pd3": -0.25, "Pd4": -0.34, "Pd5": -0.21, "Pd6": -0.24}, "mean_basin_volumes_Å3": {"Fe": 10.7, "Ni": 11.1, "Pd": 15.3}}, "ground_state": {"method": "r²SCAN", "program": "our DFT code", "energy_above_hull_meV_per_atom": 64, "magnetic_order": "ferromagnetic"}, "run_times": {"this_property": ["Our DFT code, r²SCAN single point with Bader charges (20 atoms, 330 k-points, spin-polarised): 6.2 min on 16 vCPUs (Intel Xeon)."]}}